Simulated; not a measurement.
{"material": "amorphous La₅₄Al₄₆ oxynitride with 28% N", "family": "amorphous high-κ oxides", "design": {"base": "Al", "second": "La", "second_percent": 54, "third": null, "third_percent": 0, "fourth": null, "fourth_percent": 0, "nitrogen": 28}, "nominal_atomic_percent": {"Al": 19.86, "La": 23.32, "N": 15.91, "O": 40.91}, "method": "One cell of this glass, which learned potentials quenched from the melt and DFT then relaxed. One cell's values scatter about the glass's. Springs kept the hot anions from pairing. So fast a quench leaves more disorder than a real glass has, and the composition may really crystallise or unmix. VASP then calculated the cells in r²SCAN+rVV10 at one k-point, without spin. A cell counts as relaxed if no force is over 0.15 eV/Å. A learned potential proposes how the ions follow a strain or a field, and directions in which it slides are pinned. That can leave one cell's modulus a fifth too high. The moduli are Voigt's averages, an upper bound. Neighbours are counted within 1.32 times the cation's usual distance to its three nearest anions, and their means are over the cations. The mean bond length averages each kind of bond's median. The formation energy is from the elements' crystals and molecules, whose runs had their own cutoff and k-meshes, with no correction. The electrons' responses are plain r²SCAN's. The spectrum is of independent electrons on a finer mesh, with the empty bands raised by HSE06's shift. Tauc's line is fitted where α is 30,000 to 200,000 per cm, and no gap is given where it ends well below the cells' lowest transitions. The index is at 633 nm, from ε∞ in a finite field, with that spectrum's dispersion.", "check_against_measurements": {"summary": "Against measurements on dense films and bulk glasses of oxides and oxynitrides, this method's mean error, and its root-mean-square error in a change, were: density 1% low and 5% (45 cases); Young's modulus 18% low and 21% (29 cases); index 1% high and 3% (34 cases); dielectric constant κ 3% low and 37% (76 cases); Tauc gap 13% low and 23% (31 cases, and 1 with no value). Over amorphous materials of all sorts, they were 1% high and 2% for 50 bond lengths, and 1% high and 13% for 53 coordination numbers. No formation energy or thermal conductivity was compared.", "properties": {"density": {"bar": "met", "least_change_taken_as_resolved": "12%"}, "Young's modulus": {"bar": "missed, with an error in a change of 21% (23% among films), against a bar of 11% and 64% for predicting no change", "least_change_taken_as_resolved": "26%"}, "refractive index": {"bar": "missed, with an error in a change of 4.1% among films, against a bar of 3.5% and 19% for predicting no change", "least_change_taken_as_resolved": "7%"}, "dielectric constant κ": {"bar": "missed, with an error in a change of 37% (45% among films), against a bar of 15% and 90% for predicting no change", "least_change_taken_as_resolved": "57%"}, "Tauc gap": {"bar": "missed, with an error in a change of 23%, against a bar of 9% and 39% for predicting no change", "least_change_taken_as_resolved": "26%"}, "mean bond length": {"bar": "missed, with an error in a change of 2.7% among films, against a bar of 2% and 22% for predicting no change", "least_change_taken_as_resolved": "4%"}, "mean coordination number": {"bar": "missed, with an error in a change of 13% (15% among films), against a bar of 10% and 69% for predicting no change", "least_change_taken_as_resolved": "17%"}}}, "known_limit": "In the comparison with measurements, five of nine films with much La or Zr had a calculated κ of 1.6 to 1.8 times the measured one, though two of LaLuO₃ had a third too little. So a rise in κ that comes from adding either may not be real.", "atoms_in_the_cell": {"Al": 20, "La": 24, "N": 16, "O": 42}, "density_g_per_cm3": 5.138, "youngs_modulus_gpa": 100.553, "mean_coordination": 5.455, "mean_bond_length_angstrom": 2.282, "formation_energy_ev_per_atom": -2.899, "static_dielectric_constant": 20.155, "refractive_index": 2.076, "tauc_gap_ev": 3.578, "bulk_modulus_gpa": 94.22, "shear_modulus_gpa": 38.027, "electronic_dielectric_constant": 4.136, "hse06_gap_between_levels_at_gamma_ev": 3.416, "failures": [], "structure_from_the_learned_potential": {"cubic_cell_side_angstrom": 11.561, "positions_angstrom": {"Al": [[11.248, 1.252, 3.816], [2.772, 3.983, 7.263], [9.478, 5.293, 7.485], [7.706, 1.987, 8.003], [11.293, 7.32, 6.195], [4.11, 4.567, 2.339], [11.07, 10.004, 7.983], [0.485, 4.806, 6.234], [0.14, 7.287, 3.572], [4.248, 7.559, 1.446], [9.185, 3.187, 5.296], [6.523, 5.067, 3.718], [5.745, 7.773, 10.198], [6.026, 2.701, 1.319], [2.439, 9.148, 11.372], [2.444, 11.171, 9.212], [2.836, 9.537, 2.833], [0.276, 5.055, 8.957], [9.674, 9.386, 3.276], [11.221, 10.392, 10.361]], "La": [[3.427, 5.117, 10.939], [2.959, 1.13, 5.628], [5.696, 10.637, 3.292], [2.469, 7.603, 8.338], [7.803, 7.75, 1.17], [8.621, 0.815, 1.74], [8.136, 4.458, 10.386], [10.981, 1.674, 7.628], [11.301, 6.966, 0.149], [3.028, 1.493, 1.068], [4.705, 2.035, 9.087], [5.525, 5.219, 7.55], [3.515, 7.002, 4.91], [5.08, 10.615, 11.269], [8.325, 7.915, 8.593], [5.257, 10.08, 7.473], [0.334, 10.708, 1.634], [6.187, 2.275, 4.952], [1.19, 4.213, 3.353], [8.432, 11.103, 5.586], [8.282, 11.161, 9.964], [7.966, 7.359, 5.081], [9.16, 4.562, 2.316], [0.542, 10.181, 5.185]], "N": [[3.227, 9.565, 9.761], [6.442, 9.342, 9.473], [10.331, 4.096, 6.356], [8.244, 1.925, 6.261], [2.845, 10.392, 1.163], [0.621, 11.179, 9.005], [7.856, 2.931, 0.968], [7.627, 6.267, 2.877], [5.558, 3.654, 2.913], [10.042, 5.122, 9.249], [10.374, 11.153, 3.491], [0.732, 6.237, 4.969], [9.957, 9.453, 9.391], [4.31, 8.476, 3.032], [10.36, 11.061, 6.719], [10.454, 8.302, 4.546]], "O": [[7.315, 9.095, 6.549], [0.455, 8.734, 7.095], [9.262, 5.963, 0.494], [2.712, 3.819, 1.465], [4.58, 6.707, 9.407], [5.245, 1.003, 1.678], [6.612, 0.584, 8.392], [9.684, 6.963, 6.784], [0.648, 9.215, 11.277], [10.125, 2.621, 3.821], [5.424, 8.32, 0.33], [9.086, 1.712, 9.065], [7.729, 5.71, 7.567], [7.864, 4.056, 4.465], [10.404, 11.418, 11.558], [4.921, 3.031, 11.472], [3.144, 5.191, 3.624], [0.505, 6.121, 7.52], [1.254, 5.831, 10.201], [3.716, 8.539, 6.71], [7.897, 9.36, 3.495], [7.316, 10.872, 0.533], [4.682, 5.865, 1.315], [11.475, 6.024, 2.3], [7.176, 6.726, 10.424], [1.28, 8.641, 3.114], [2.696, 10.832, 4.063], [3.214, 0.754, 10.439], [1.118, 3.686, 8.139], [10.07, 8.753, 1.668], [3.258, 5.686, 6.934], [5.248, 0.086, 5.33], [4.224, 2.913, 6.638], [1.761, 3.642, 5.703], [0.843, 1.524, 2.477], [2.747, 7.517, 0.443], [7.368, 0.726, 3.642], [6.71, 3.325, 8.633], [0.619, 1.069, 5.313], [5.783, 5.892, 5.126], [3.301, 0.242, 7.74], [3.684, 4.017, 8.898]]}}, "structure_relaxed_by_dft": {"cubic_cell_side_angstrom": 11.552, "positions_angstrom": {"Al": [[11.24, 1.245, 3.828], [2.786, 3.975, 7.246], [9.461, 5.278, 7.441], [7.701, 1.98, 7.997], [11.292, 7.327, 6.195], [4.104, 4.552, 2.319], [11.052, 9.996, 7.994], [0.514, 4.809, 6.243], [0.162, 7.284, 3.584], [4.235, 7.546, 1.443], [9.185, 3.19, 5.267], [6.504, 5.056, 3.703], [5.734, 7.763, 10.189], [6.034, 2.69, 1.311], [2.445, 9.148, 11.355], [2.431, 11.185, 9.207], [2.848, 9.536, 2.836], [0.254, 5.054, 8.941], [9.676, 9.362, 3.286], [11.208, 10.396, 10.364]], "La": [[3.394, 5.122, 10.93], [2.961, 1.128, 5.617], [5.708, 10.614, 3.291], [2.463, 7.602, 8.328], [7.791, 7.766, 1.159], [8.633, 0.802, 1.749], [8.121, 4.42, 10.381], [10.959, 1.687, 7.619], [11.313, 6.992, 0.18], [3.027, 1.486, 1.086], [4.697, 2.046, 9.093], [5.515, 5.233, 7.555], [3.505, 6.986, 4.901], [5.085, 10.611, 11.273], [8.321, 7.895, 8.592], [5.238, 10.079, 7.476], [0.349, 10.692, 1.649], [6.196, 2.271, 4.963], [1.182, 4.201, 3.364], [8.412, 11.082, 5.599], [8.267, 11.134, 9.969], [7.953, 7.325, 5.102], [9.146, 4.574, 2.3], [0.543, 10.18, 5.196]], "N": [[3.236, 9.58, 9.742], [6.458, 9.336, 9.487], [10.339, 4.12, 6.295], [8.264, 1.927, 6.258], [2.851, 10.381, 1.162], [0.605, 11.182, 9.001], [7.871, 2.925, 0.966], [7.611, 6.261, 2.863], [5.551, 3.635, 2.905], [10.005, 5.054, 9.201], [10.377, 11.133, 3.506], [0.764, 6.251, 4.984], [9.944, 9.442, 9.407], [4.327, 8.481, 3.02], [10.335, 11.051, 6.73], [10.459, 8.286, 4.562]], "O": [[7.28, 9.074, 6.545], [0.458, 8.74, 7.104], [9.262, 5.982, 0.477], [2.697, 3.806, 1.457], [4.556, 6.713, 9.401], [5.252, 0.99, 1.677], [6.603, 0.585, 8.373], [9.692, 6.973, 6.802], [0.659, 9.223, 11.258], [10.125, 2.618, 3.797], [5.407, 8.306, 0.323], [9.067, 1.712, 9.078], [7.718, 5.718, 7.45], [7.862, 4.066, 4.45], [10.393, 11.41, 0.019], [4.936, 3.025, 11.455], [3.145, 5.186, 3.6], [0.494, 6.132, 7.526], [1.219, 5.809, 10.205], [3.704, 8.541, 6.692], [7.901, 9.337, 3.505], [7.323, 10.804, 0.582], [4.67, 5.855, 1.301], [11.476, 6.014, 2.314], [7.15, 6.693, 10.377], [1.299, 8.641, 3.13], [2.683, 10.852, 4.033], [3.172, 0.778, 10.436], [1.108, 3.708, 8.085], [10.076, 8.744, 1.674], [3.242, 5.688, 6.932], [5.247, 0.084, 5.334], [4.24, 2.921, 6.638], [1.788, 3.639, 5.678], [0.865, 1.511, 2.501], [2.732, 7.513, 0.436], [7.374, 0.727, 3.653], [6.711, 3.33, 8.603], [0.608, 1.08, 5.331], [5.765, 5.873, 5.116], [3.287, 0.264, 7.739], [3.653, 4.015, 8.899]]}}, "run_times": ["melt and quench on the learned potential PET-MAD-S 1.6 (with VASP's single points, to correct its pressure), 6 runs (102 to 104 atoms): 7,485 to 7,653 s each on 4 vCPUs (AMD EPYC).", "r²SCAN+rVV10 relaxation in VASP, 6 runs (102 to 104 atoms): 748 to 1,532 s each on 16 vCPUs (AMD EPYC).", "r²SCAN response to a field in VASP, 4 runs (102 to 104 atoms): 1,927 to 4,958 s each on 16 vCPUs (AMD EPYC, Intel Xeon).", "r²SCAN+rVV10 force constants in VASP, 4 runs (102 to 104 atoms): 921 to 1,756 s each on 16 vCPUs (AMD EPYC).", "r²SCAN+rVV10 elastic constants in VASP, 6 runs (102 to 104 atoms): 1,694 to 3,883 s each on 16 vCPUs (AMD EPYC).", "HSE06 levels in VASP, 4 runs (102 to 104 atoms): 271 to 539 s each on 16 vCPUs (AMD EPYC, Intel Xeon).", "r²SCAN optical spectrum in VASP, 4 runs (102 to 104 atoms): 911 to 1,494 s each on 16 vCPUs (AMD EPYC, Intel Xeon)."]}